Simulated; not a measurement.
{"formula": "In3AsTeSe2", "space_group": "Cm", "property": "Raman spectrum", "method": {"name": "harmonic modes at Γ, from force constants by displacements in r²SCAN+rVV10, and Born charges and Raman tensors by perturbation theory in r²SCAN, with Placzek's formula for a powder's areas at 532 nm and 300 K, off resonance", "program": "Our DFT code, with our own scripts for the modes, their symmetries and their areas", "known_error": "In our tests on 40 insulators, half of 110 measured Raman lines were met within 1.4%, and nine in ten within 7%; the line of largest area was the one that is measured strongest in 8 of 10 crystals (whose spectra we took from memory), and no efficiency was set against a measured one."}, "notes": ["Strongest means of largest area. Widths aren't calculated, and a narrow line may stand taller.", "Only a few kinds of bond are examined in naming a mode's motion, so it may also stretch others.", "Stability away from Γ wasn't calculated.", "The values leave out spin–orbit coupling.", "The remaining notes are on the crystal's structure and ground state.", "Without spin–orbit coupling, a narrow gap in r²SCAN+rVV10 of a compound of Sb, Te, Hg or Tl can be too wide as well as too narrow."], "caution": "Some of these results are doubtful; see the notes after them.", "structure": {"cell": {"a": 13.888, "b": 4.24, "c": 7.481, "beta": 99.71}, "sites": [["In", "2a", 0, 0, 0], ["In", "2a", 0.2327, 0, 0.7731], ["In", "2a", 0.4925, 0, 0.5147], ["As", "2a", 0.4253, 0, 0.8196], ["Te", "2a", 0.9032, 0, 0.3054], ["Se", "2a", 0.1843, 0, 0.0843], ["Se", "2a", 0.683, 0, 0.5559]], "relaxed_in": "r²SCAN+rVV10", "starting_structure": "a calculated one, made by putting other elements into a structure from the Materials Project or the Crystallography Open Database and relaxing it with the learned potential PET-OMat"}, "values": {"lines_allowed_by_symmetry": 18, "strongest_line_cm-1": 74, "strongest_line_percent_of_area": 29, "strongest_line_efficiency_1e-9_per_cm_per_sr": 5300, "total_efficiency_1e-9_per_cm_per_sr": 19000, "lines": [{"frequency_cm-1": 28, "symmetry": "A″", "area_percent_of_strongest": null, "kinetic_energy_and_motion": "Se 62%, In 27%"}, {"frequency_cm-1": 43, "symmetry": "A′", "area_percent_of_strongest": null, "kinetic_energy_and_motion": "In 49%, Se 34%"}, {"frequency_cm-1": 46, "symmetry": "A″", "area_percent_of_strongest": null, "kinetic_energy_and_motion": "In 50%, Se 43%"}, {"frequency_cm-1": 48, "symmetry": "A″", "area_percent_of_strongest": null, "kinetic_energy_and_motion": "In 59%, Te 30%"}, {"frequency_cm-1": 65, "symmetry": "A′", "area_percent_of_strongest": 60, "kinetic_energy_and_motion": "In 58%, Se 25%"}, {"frequency_cm-1": 74, "symmetry": "A′", "area_percent_of_strongest": 100, "kinetic_energy_and_motion": "Te 46%, In 43%"}, {"frequency_cm-1": 123, "symmetry": "A′", "area_percent_of_strongest": 96, "kinetic_energy_and_motion": "In 49%, Se 47%"}, {"frequency_cm-1": 148, "symmetry": "A′", "area_percent_of_strongest": 2, "kinetic_energy_and_motion": "Te 52%, In 27%, Se 16%"}, {"frequency_cm-1": 155, "symmetry": "A′", "area_percent_of_strongest": 20, "kinetic_energy_and_motion": "In 52%, Te 25%, Se 17%"}, {"frequency_cm-1": 155, "symmetry": "A″", "area_percent_of_strongest": 4, "kinetic_energy_and_motion": "Se 64%, In 35%; stretches In–Se"}, {"frequency_cm-1": 157, "symmetry": "A″", "area_percent_of_strongest": 5, "kinetic_energy_and_motion": "Te 49%, In 48%"}, {"frequency_cm-1": 162, "symmetry": "A′", "area_percent_of_strongest": 6, "kinetic_energy_and_motion": "Se 57%, In 33%"}, {"frequency_cm-1": 196, "symmetry": "A′", "area_percent_of_strongest": 9, "kinetic_energy_and_motion": "In 40%, Se 34%, As 21%; stretches In–Se"}, {"frequency_cm-1": 211, "symmetry": "A″", "area_percent_of_strongest": 3, "kinetic_energy_and_motion": "As 67%, In 33%; stretches In–As"}, {"frequency_cm-1": 214, "symmetry": "A′", "area_percent_of_strongest": 6, "kinetic_energy_and_motion": "As 35%, In 33%, Se 31%; stretches In–Se and In–As"}, {"frequency_cm-1": 221, "symmetry": "A′", "area_percent_of_strongest": 10, "kinetic_energy_and_motion": "As 62%, In 32%; stretches In–As"}, {"frequency_cm-1": 227, "symmetry": "A′", "area_percent_of_strongest": 10, "kinetic_energy_and_motion": "Se 51%, In 44%; stretches In–Se"}, {"frequency_cm-1": 235, "symmetry": "A′", "area_percent_of_strongest": 20, "kinetic_energy_and_motion": "In 42%, Se 36%, As 21%; stretches In–Se and In–As"}], "optical_modes_by_where_symmetry_allows_them": {"Raman and infrared": "12A′ + 6A″"}, "mean_electronic_permittivity": 8.4}, "ground_state": {"method": "r²SCAN+rVV10", "program": "our DFT code", "energy_above_hull_meV_per_atom": 22, "magnetic_order": "none"}, "repeats": [{"of": "the Raman spectrum", "report": ["Where the record gives no value, any figure that this repeat has for it isn't a value either.", "The force constants were calculated again, by displacements in VASP with r²SCAN+rVV10, on the first calculation's structure, with no atom relaxed again. The highest mode lies at 235 cm⁻¹. The line at 74 cm⁻¹ moves to 74. The strengths weren't repeated, so the choice of the strongest line is the first calculation's. They would be compared in PBEsol, in which our DFT code gave none. In PBEsol the crystal has no gap, or almost none, so it has no such response.", "A value that rests on strengths which weren't repeated (here the scattering efficiency of the strongest Raman line above 50 cm⁻¹; the scattering efficiency of all the Raman lines above 50 cm⁻¹, longitudinal ones aside; the share of the strongest Raman line in the spectrum's area) isn't checked by this."], "run_times": {"this_calculation": ["Our DFT code, r²SCAN+rVV10 finite-difference Γ-point phonons with their ground state (7 atoms, 768 k-points): 16 min on 16 vCPUs (Intel Xeon).", "Our DFT code, PBEsol DFPT Raman tensors and χ⁽²⁾ with their ground state (7 atoms, 108 k-points, 1,536-point k-mesh for the density and further k-points of its own for the field's response): 10 min on 16 vCPUs (AMD EPYC)."]}}], "notes_on_the_results": {"notes": ["Its lines under 50 cm⁻¹ aren't counted among the strongest, in the shares or in the efficiencies. They lie close to the laser's own line, and their areas go nearly as the inverse square of an unsure frequency. As calculated, and in percent of the strongest line above 50 cm⁻¹, those areas are 36 at 28, 35 at 43, 26 at 46 and 32 at 48 cm⁻¹.", "The line at 123 cm⁻¹ is 96% as strong as the strongest, so a small error could make them change places.", "In the vibration at 74 cm⁻¹, with the largest move of an atom taken as 0.1 Å, the first-order changes of length include −0.01 to +0.02 Å for In–As (2.61 to 2.64 Å long, and changing most at 2.61) and +0.01 to +0.02 Å for In–Te (2.80 to 2.84 Å long).", "For the three strongest lines above 50 cm⁻¹, the sites with at least 15% of the kinetic energy are: Te (46%), In2 (16%) and In1 (15%) in the A′ line at 74 cm⁻¹; In2 (34%), Se2 (25%) and Se1 (22%) in the A′ line at 123 cm⁻¹; In3 (28%) and In1 (27%) in the A′ line at 65 cm⁻¹. An element's sites are numbered in the structure's order.", "With a least direct gap of only 0.72 eV in r²SCAN+rVV10, the Raman strengths are rough, and in our test a gap of 1.2 eV gave ZnO the wrong strongest line. They grow fast as a gap narrows, so any error in the gap shows in them, and a laser of 2.33 eV that is near the real gap, or above it, gives other strengths, by resonance.", "Polar modes are given at their transverse frequencies, with only the Raman area that is scattered within about 15 cm⁻¹ of those. Their longitudinal and oblique waves scatter at other frequencies, up to 247 cm⁻¹, and are left out of the lines, the total and the shares."]}, "run_times": {"this_property": ["Our DFT code, r²SCAN+rVV10 finite-difference Γ-point phonons with their ground state (7 atoms, 200 k-points): 5.1 min on 16 vCPUs (Intel Xeon).", "Our DFT code, r²SCAN DFPT permittivity and Born charges with their ground state (7 atoms, 200 k-points, further k-points of its own for the field's response): 4.3 min on 16 vCPUs (Intel Xeon).", "Our DFT code, r²SCAN DFPT Raman tensors and χ⁽²⁾ with their ground state (7 atoms, 108 k-points, 600-point k-mesh for the density and further k-points of its own for the field's response): 36 min on 16 vCPUs (Intel Xeon).", "Together these used 12 vCPU-hours."]}}